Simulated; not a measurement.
{"formula": "NiSbO4", "space_group": "I4_1md", "property": "plasma frequency and Fermi velocity", "method": {"name": "r²SCAN+U (U = 2.4 eV on Ni)", "program": "The DFT code and BoltzTraP2 26.3.1", "known_error": "In our tests on 28 metals, its plasma frequencies missed the measured ones by 13% in the median and were mostly too high, most of all in the magnets Fe and FeSn, at 1.7 and 2.6 times the measured."}, "notes": ["BoltzTraP2 interpolated the bands from 405 irreducible k-points. The sums over the Fermi surface are at 300 K, without spin–orbit coupling. The plasma frequency is Drude's, unscreened. All electrons are taken to have one mean free path λ, which isn't calculated. Correlations that make electrons heavier are left out.", "These figures depend on the U, and this method can leave a real Mott insulator metallic.", "These are the figures of the magnetic order that is given, and can change much with that order.", "The remaining notes are on the crystal's structure and ground state.", "r²SCAN+U can choose the wrong magnetic order, or give one to a crystal that really has none."], "caution": "Some of these results are doubtful; see the notes after them.", "values": {"plasma_frequency_eV": 0.33, "rms_fermi_velocity_1e5_m_per_s": 1.36, "resistivity_times_mean_free_path_1e-16_ohm_m2": 800, "lowest_plasma_frequency_eV": 0.22, "highest_plasma_frequency_eV": 0.37, "resistivity_times_mean_free_path_along_best_axis_1e-16_ohm_m2": 671, "resistivity_times_mean_free_path_along_worst_axis_1e-16_ohm_m2": null, "spin_polarisation_of_current_percent": 100}, "structure": {"cell": {"a": 6.504, "c": 6.024}, "sites": [["Ni", "4a", 0, 0, 0], ["Sb", "4a", 0, 0, 0.4928], ["O", "8b", 0, 0.1923, 0.7471], ["O", "8b", 0, 0.1922, 0.2408]], "relaxed_in": "r²SCAN+U (U = 2.4 eV on Ni)", "starting_structure": "a calculated one, made by putting other elements into a structure from the Materials Project or the Crystallography Open Database and relaxing it with the learned potential PET-OMat"}, "ground_state": {"method": "r²SCAN+U", "program": "dft", "energy_above_hull_meV_per_atom": 67, "magnetic_order": "ferromagnetic"}, "notes_on_the_results": {"notes": ["The plasma frequency is 0.37 eV in the ab plane and 0.22 along c, with a root mean square of 0.33.", "The resistivity times λ is 671 × 10⁻¹⁶ Ω m² in the ab plane and 1300 along c, with a harmonic mean of 800. A product of over 999 isn't given as a value, since it is only rough, and the k-mesh's noise can make it far too low.", "The mean plasma frequency is 0.33 eV for the majority spin and 0.00 eV for the minority spin, which add in squares. In these sums the two spins have 0.02 and 0.00 states per eV and atom. With one relaxation time, the current's spin polarisation is 100%, in favour of the majority spin.", "In this method it has few carriers, whose number rests on a slight overlap of the bands, so these figures are only rough.", "The remaining notes are on the crystal's structure and ground state.", "The crystal comes out as a metal with its U, which suits insulators: a U favours moments, and an order of charges or orbitals that would open a gap can be missed."]}, "run_times": {"this_property": ["r²SCAN+U single point with band energies, 5 runs (12 atoms, 720 k-points, spin-polarised): from 19 s (bands at 66 k-points) to 46 s (bands at 405 k-points) on 16 vCPUs (AMD EPYC), summing to 2.8 min.", "BoltzTraP2, band interpolation and Boltzmann transport, 3 runs (12 atoms, 4 bands): from 2 s (66 irreducible k-points) to 2 s (405 irreducible k-points) on 4 vCPUs (AMD EPYC), summing to 6 s.", "Together these used 45 vCPU-minutes."]}}